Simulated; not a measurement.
{"formula": "La2NiPN", "space_group": "P2_1/m", "property": "plasma frequency and Fermi velocity", "method": {"name": "r²SCAN", "program": "The DFT code and BoltzTraP2 26.3.1", "known_error": "In our tests on 28 metals, its plasma frequencies missed the measured ones by 13% in the median and were mostly too high, most of all in the magnets Fe and FeSn, at 1.7 and 2.6 times the measured."}, "notes": ["BoltzTraP2 interpolated the bands from 757 irreducible k-points. The sums over the Fermi surface are at 300 K, without spin–orbit coupling. The plasma frequency is Drude's, unscreened. All electrons are taken to have one mean free path λ, which isn't calculated. Correlations that make electrons heavier are left out."], "caution": "Some of these results are doubtful; see the notes after them.", "structure": {"cell": {"a": 6.376, "b": 3.955, "c": 8.112, "beta": 107.42}, "sites": [["La", "2e", 0.2125, 0.25, 0.3893], ["La", "2e", 0.2255, 0.25, 0.9643], ["Ni", "2e", 0.5244, 0.25, 0.7497], ["P", "2e", 0.6728, 0.25, 0.3032], ["N", "2e", 0.8402, 0.25, 0.8315]], "relaxed_in": "r²SCAN", "starting_structure": "a calculated one from the Alexandria database"}, "values": {"plasma_frequency_eV": 1.11, "rms_fermi_velocity_1e5_m_per_s": 1.92, "resistivity_times_mean_free_path_1e-16_ohm_m2": 80.3, "lowest_plasma_frequency_eV": 0.88, "highest_plasma_frequency_eV": 1.4, "resistivity_times_mean_free_path_along_best_axis_1e-16_ohm_m2": 57.1, "resistivity_times_mean_free_path_along_worst_axis_1e-16_ohm_m2": 111}, "ground_state": {"method": "r²SCAN", "program": "dft", "energy_above_hull_meV_per_atom": 45, "magnetic_order": "none"}, "notes_on_the_results": {"notes": ["The plasma frequency is 1.40 eV along b, 0.99 at 11° from the normal to the bc plane and 0.88 at 11° from c, with a root mean square of 1.11. On their own k-mesh, these sums have 0.25 states per eV and atom at the Fermi level.", "The resistivity times λ is 57.1 × 10⁻¹⁶ Ω m² along b, 92.4 at 6° from the normal to the bc plane and 111 at 6° from c, with a harmonic mean of 80.3.", "In this method it has few carriers, whose number rests on a slight overlap of the bands, so these figures are only rough."]}, "run_times": {"this_property": ["r²SCAN single point with band energies, 5 runs (10 atoms, 240 k-points): from 14 s (bands at 109 k-points) to 23 s (bands at 757 k-points) on 16 vCPUs (AMD EPYC), summing to 94 s.", "BoltzTraP2, band interpolation and Boltzmann transport, 3 runs (10 atoms, 6 bands): from 2 s (109 irreducible k-points) to 4 s (757 irreducible k-points) on 4 vCPUs (Intel Xeon), summing to 9 s.", "Together these used 26 vCPU-minutes."]}}